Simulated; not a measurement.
{"formula": "Al2Ge2O7", "space_group": "C2/m", "property": "band gap", "method": {"name": "HSE06, without phonons or spin–orbit coupling, but for the values that name the coupling", "program": "dft"}, "notes": ["HSE06's band edges were sought on its k-mesh, at points where the ground state's bands lie at or near their edges, and where its own levels pointed to a narrower gap. So a place that symmetry doesn't fix is usually taken from those bands, and is only rough.", "Coordinates of k are in the reciprocal axes of the conventional cell."], "structure": {"cell": {"a": 5.969, "b": 8.294, "c": 4.853, "beta": 102.15}, "sites": [["Al", "4g", 0, 0.3116, 0], ["Ge", "4i", 0.25, 0, 0.39], ["O", "2c", 0, 0, 0.5], ["O", "4i", 0.43, 0, 0.7416], ["O", "8j", 0.2336, 0.1797, 0.1958]], "relaxed_in": "r²SCAN", "starting_structure": "a calculated one from the Open Quantum Materials Database"}, "values": {"band_gap_eV": 5.7, "gap_type": "indirect", "valence_top_at": "near k = (0.3, 0, 0.2)", "conduction_bottom_at": "Γ", "least_direct_gap_eV": 5.75, "least_direct_gap_at": "Γ", "band_gap_with_spin_orbit_eV": 5.7}, "ground_state": {"method": "r²SCAN", "program": "dft", "energy_above_hull_meV_per_atom": 123, "band_gap_eV": 4.58, "magnetic_order": "none"}, "notes_on_the_results": {"notes": ["Spin–orbit coupling doesn't change the gap in r²SCAN on this structure, and so is taken not to change HSE06's.", "The remaining notes are on the crystal's structure and ground state.", "Another structure of this formula, a measured one (COD 1001676) in space group C2/c, lies 95 meV per atom below the crystal."], "on_the_method": {"known_error": "In our tests on crystals other than halides to which it gave 4 to 6 eV, HSE06 missed 14 measured band gaps by 0.4 eV on average, nearly always too narrow, and 28 edges of absorption by as much, either way."}}, "run_times": {"this_property": ["HSE06 single point with band energies (11 atoms, 48 k-points, bands at 4 k-points): 12 s on 16 vCPUs (AMD EPYC).", "r²SCAN+SOC single point with band energies (11 atoms, 80 k-points, with a search for the band edges over many further k-points): 11 s on 16 vCPUs (AMD EPYC).", "Together these used 6.1 vCPU-minutes.", "Of these, the runs added for a study of the band edges with spin–orbit coupling (methods run: r²SCAN+SOC) used 2.9 vCPU-minutes.", "A calculation may also rest on runs that weren't added for it."]}}